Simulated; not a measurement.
{"formula": "C8H8N2O2", "space_group": "P-1", "property": "refractive index and optical absorption", "method": {"name": "r²SCAN+rVV10 by independent particles, moved to HSE06's gap, without excitons, local fields, phonons or spin–orbit coupling", "program": "dft", "known_error": "In our tests on three crystals of molecules or rare-gas atoms the refractive index was 6 to 9% too high, partly because their relaxed cells are denser than the measured ones."}, "notes": ["Local fields, which are strong in a molecule or a molecular ion, would lower the index most along its bonds, and can halve the birefringence, though they hardly changed a carbonate's.", "The onsets rest on HSE06's gap, which is too narrow in such crystals, and leave out excitons, which lower a real edge and so take back much of that error, or reverse it. In our two tests, that gap lay 0.3 and 0.4 eV above the measured edge of absorption.", "Coordinates of k are in the reciprocal axes of the conventional cell.", "The remaining notes are on the crystal's structure and ground state.", "In a crystal of molecules, the gap in r²SCAN+rVV10 was typically 35 to 45% narrower than by G₀W₀ in our tests."], "values": {"refractive_index_at_long_wavelengths": 1.85, "electronic_permittivity": 3.44, "refractive_index_at_589_nm": 1.93, "refractive_index_at_589_nm_by_polarisation": {"at 35° from b": 1.53, "at 37° from a": 1.99, "at 47° from c": 2.21}, "birefringence_at_long_wavelengths": 0.554, "birefringence_at_589_nm": 0.674, "abbe_number": 14, "onset_of_direct_absorption_at_1_per_μm_eV": 3.86, "onset_above_band_gap_eV": 0.0, "onset_of_direct_absorption_at_10_per_μm_eV": 3.91, "direct_absorption_at_589_nm_per_μm": 0, "efficiency_of_an_ideal_solar_cell_0.5_μm_thick_by_direct_absorption_percent": 0.1}, "structure": {"cell": {"a": 5.677, "b": 8.127, "c": 8.826, "alpha": 117.16, "beta": 105.72, "gamma": 88.99}, "sites": [["C", "2i", 0.0307, 0.2037, 0.4658], ["C", "2i", 0.0796, 0.5467, 0.2922], ["C", "2i", 0.1322, 0.6682, 0.4722], ["C", "2i", 0.1361, 0.4463, 0.8254], ["C", "2i", 0.2467, 0.1942, 0.5811], ["C", "2i", 0.2961, 0.3179, 0.7622], ["C", "2i", 0.313, 0.8543, 0.7878], ["C", "2i", 0.3491, 0.6866, 0.6235], ["H", "2i", 0.1764, 0.5414, 0.9665], ["H", "2i", 0.2031, 0.4464, 0.2417], ["H", "2i", 0.3097, 0.8229, 0.8949], ["H", "2i", 0.3511, 0.5605, 0.6387], ["H", "2i", 0.3714, 0.0949, 0.5333], ["H", "2i", 0.4508, 0.9734, 0.8401], ["H", "2i", 0.4623, 0.3108, 0.8536], ["H", "2i", 0.4764, 0.2895, 0.3976], ["O", "2i", 0.1206, 0.1401, 0.984], ["O", "2i", 0.2213, 0.9126, 0.2294], ["N", "2i", 0.0152, 0.9493, 0.1705], ["N", "2i", 0.0692, 0.9015, 0.72]], "relaxed_in": "r²SCAN+rVV10", "starting_structure": "a measured one from the Crystallography Open Database"}, "ground_state": {"method": "r²SCAN+rVV10", "program": "dft", "energy_above_hull_meV_per_atom": 374, "magnetic_order": "none"}, "notes_on_the_results": {"notes": ["Every transition is moved up by 0.77 eV, which makes the least direct gap 3.86 eV, as in HSE06. That is also its band gap.", "The transition across r²SCAN+rVV10's least direct gap, at the zone-boundary point k = (0.5, 0, 0), is forbidden or nearly so: its Kane energy 2|p|²/m is under 0.01 eV. The first transition at that point whose mean Kane energy is 1 eV or more lies 0.15 eV higher. But absorption is strong just above that gap, so the transition across the least direct gap doesn't describe the edge.", "Some polarisation reaches 1 per μm at 3.86 eV, and at 4.89 eV all of them do, a spread of 1.03 eV. The first polarisation lies at 52° from c and the last at 33° from b, 87° apart. In between, the strongest absorption falls back to 0.00 per μm, at 4.52 eV.", "Up to 11 eV, the mean ε₂, smoothed by 0.1 eV, has 5 peaks, of which the lowest in energy and the most prominent are 7.1 at 4.1 eV, 3.3 at 5.2 eV, 6.2 at 6.1 eV and 1.1 at 7.9 eV."]}, "run_times": {"this_property": ["HSE06 single point with band energies (40 atoms, 24 k-points, bands at 6 k-points): 56 s on 16 vCPUs (Intel Xeon).", "r²SCAN+rVV10 single point with independent-particle optics (40 atoms, 60 k-points, 152 bands, k·p interpolation between the k-points): 30 s on 16 vCPUs (Intel Xeon).", "r²SCAN+rVV10 single point with independent-particle optics (40 atoms, 60 k-points, 1 k-point for the optics, 55 empty bands): 25 s on 16 vCPUs (Intel Xeon).", "Together these used 30 vCPU-minutes."]}}